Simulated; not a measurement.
{"material": "VPd₃ on H-terminated diamond(110)", "family": "contacts to diamond", "design": {"semiconductor": "diamond", "face": "(110)", "contact": "VPd3", "termination": "H"}, "name": "VPd₃ on H-terminated diamond(110)", "semiconductor": "diamond", "semiconductor_face": "(110)", "contact": "VPd3", "contact_structure": "relaxed from COD 2311010", "contact_space_group": "I4/mmm", "spin": "none, so any magnetic order is left out", "terminating_element": "H", "segregated_element": null, "method": "Periodic cells of alternating semiconductor and contact, each with two interfaces and its own orientation of the contact, which takes the strain. The learned potential PET-MAD chose each cell's endings and arrangement. Our DFT code then relaxed all but the semiconductor's middle in r²SCAN (PAW, 480 eV). A barrier joins r²SCAN's Fermi level to the bulk's HSE06 band edges through the electrostatic potential in that middle, with spin–orbit coupling in the valence edge. It and the interface energy are means of the cell's two interfaces. The interface energy is against the bulk semiconductor and the strained contact, whose strain energy is the learned potential's, at the chemical potentials given, which are in the middle of any range that is left free, and against the pure element for any added atoms. That with no reservoir has each cell at the potentials that favour it least, of those that the two crystals allow. A relaxation has settled once its forces are under 0.12 eV/Å and the next step promises under 0.03 eV, or once they are under 0.35 eV/Å and two steps have gained under 0.03 eV.", "check_against_measurements": {"summary": "This method failed its comparison with measurements on such contacts. Against published hole barriers of 38 contacts on bare or terminated diamond, it was 0.62 eV off (root mean square), and 0.31 eV too high on average. The difference between two contacts or terminations was 0.66 eV off, which ties with the 0.67 eV of predicting none. Compounds and interface energies are unchecked. That comparison came before terminated faces were made to keep their order, and a rerun of most of those cases was no better. The calculated gap is 5.30 eV, against a measured 5.47 (as quoted by Baumann and Nemanich, Journal of Applied Physics 83, 2072, 1998). So these values are this method's, and aren't known to be a real contact's.", "properties": {}}, "notes": ["every interface is clean and at 0 K; the search lets the outer 3 to 4 Å of each crystal mix, which for a reactive metal can take up most or all of the contact, as that may be only 11 Å thick", "the search is short and can miss the lowest arrangement, and the barriers have no image lowering or band bending", "the k-mesh is shifted to leave out the zone's centre, so states at a band's very edge aren't sampled; a negative barrier means that the Fermi level lies in the band, and its size is rough", "VASP supplied the band edges' small steps from the k-mesh to the true extrema, and the spin–orbit shift", "each face has one terminating atom for each of its outer atoms, and the search favoured arrangements that keep that layer on it under the contact"], "caution": "Some of these results are doubtful; see the notes after them.", "electron_barrier_eV": 4.84, "hole_barrier_eV": 0.45, "hse06_band_gap_eV": 5.3, "interface_energy_J_per_m2": 0.71, "interface_energy_with_no_reservoir_J_per_m2": 0.86, "values_are": "means over the cells", "cells_without_a_result": 0, "barrier_standard_error_eV": 0.07, "barrier_standard_error_is": "from the 0.14 eV by which such a contact's cells usually scatter", "chemical_potentials_against_the_elements_eV": {"C": 0.0, "V": -0.49, "Pd": -0.16}, "cells": [{"contact_face": "(101)", "contact_strains_percent": [6.5, 1.5], "area_angstrom2": 53.8, "formula": "C192H24Pd36V9", "electron_barrier_eV": 4.83, "hole_barrier_eV": 0.46, "interface_energy_J_per_m2": 0.61, "k_mesh": [6, 4, 1], "largest_force_eV_per_angstrom": 0.223, "relaxation_settled": true, "thickest_mixed_layer_angstrom": 0.0, "contact_atoms": 45, "contact_atoms_over_3.6_angstrom_from_the_semiconductors": 39, "structure_from_the_learned_potential": {"lattice_angstrom": [[5.035, 0.0, 0.0], [0.0, 10.682, 0.0], [0.753, -5.303, 36.266]], "species": ["V", "V", "V", "Pd", "Pd", "Pd", "Pd", "Pd", "Pd", "Pd", "Pd", "Pd", "H", "H", "H", "H", "H", "H", "H", "H", "H", "H", "H", "H", "C", "C", "C", "C", "C", "C", "C", "C", "C", "C", "C", "C", "C", "C", "C", "C", "C", "C", "C", "C", "C", "C", "C", "C", "C", "C", "C", "C", "C", "C", "C", "C", "C", "C", "C", "C", "C", "C", "C", "C", "C", "C", "C", "C", "C", "C", "C", "C", "C", "C", "C", "C", "C", "C", "C", "C", "C", "C", "C", "C", "C", "C", "C", "C", "C", "C", "C", "C", "C", "C", "C", "C", "C", "C", "C", "C", "C", "C", "C", "C", "C", "C", "C", "C", "C", "C", "C", "C", "C", "C", "C", "C", "C", "C", "C", "C", "C", "C", "C", "C", "C", "C", "C", "C", "C", "C", "C", "C", "C", "C", "C", "C", "C", "C", "C", "C", "C", "C", "C", "C", "C", "C", "C", "C", "C", "C", "C", "C", "C", "C", "C", "C", "C", "C", "C", "C", "C", "C", "C", "C", "C", "C", "C", "C", "C", "C", "C", "C", "C", "C", "C", "C", "C", "C", "C", "C", "C", "C", "C", "C", "C", "C", "C", "C", "C", "C", "C", "C", "C", "C", "C", "C", "C", "C", "C", "C", "C", "C", "C", "C", "C", "C", "C", "C", "C", "C", "C", "C", "C", "C", "C", "C", "H", "H", "H", "H", "H", "H", "H", "H", "H", "H", "H", "H", "Pd", "Pd", "Pd", "Pd", "Pd", "Pd", "Pd", "Pd", "Pd", "V", "V", "V", "Pd", "Pd", "Pd", "Pd", "Pd", "Pd", "Pd", "Pd", "Pd", "V", "V", "V", "Pd", "Pd", "Pd", "Pd", "Pd", "Pd", "Pd", "Pd", "Pd"], "cartesian_positions_angstrom": [[3.988, 6.498, -14.72], [2.273, 2.915, -14.73], [0.612, 10.048, -14.718], [3.243, 0.392, -13.996], [1.575, 7.514, -14.006], [4.95, 3.95, -13.986], [2.46, 5.037, -13.218], [4.128, 8.588, -13.188], [0.747, 1.452, -13.18], [4.91, 6.109, -12.479], [3.191, 2.558, -12.498], [1.545, 9.657, -12.48], [1.256, 8.329, -10.331], [2.516, 6.803, -10.333], [1.262, 1.201, -10.33], [5.032, 6.807, -10.335], [0.012, 10.366, -10.338], [3.783, 8.343, -10.33], [1.262, 4.765, -10.338], [2.513, 3.246, -10.334], [2.518, 10.376, -10.336], [5.038, 3.24, -10.337], [3.777, 4.77, -10.33], [3.776, 1.209, -10.33], [2.516, 6.214, -9.409], [3.777, 8.927, -9.405], [5.037, 2.652, -9.412], [1.26, 8.919, -9.404], [3.776, 1.801, -9.406], [1.259, 5.354, -9.416], [1.26, 1.795, -9.41], [2.516, 9.777, -9.41], [0.004, 9.777, -9.412], [3.776, 5.36, -9.405], [5.037, 6.207, -9.403], [2.516, 2.652, -9.402], [2.521, 3.568, -8.178], [5.032, 3.563, -8.18], [3.778, 0.886, -8.18], [2.522, 7.128, -8.18], [2.519, 0.005, -8.178], [0.0, 0.002, -8.18], [1.258, 4.445, -8.182], [3.778, 4.45, -8.175], [1.259, 0.882, -8.181], [3.779, 8.013, -8.176], [1.259, 8.004, -8.176], [-0.002, 7.124, -8.179], [3.775, 5.343, -6.919], [1.26, 1.777, -6.925], [1.26, 5.336, -6.919], [1.262, 8.901, -6.918], [3.776, 8.906, -6.918], [3.775, 1.78, -6.919], [2.517, 6.234, -6.921], [2.515, 2.671, -6.921], [0.002, 2.67, -6.919], [0.003, 9.793, -6.918], [2.517, 9.796, -6.917], [5.036, 6.23, -6.919], [-0.001, 3.56, -5.662], [2.519, 3.561, -5.665], [1.259, 8.009, -5.662], [3.777, 8.012, -5.664], [2.519, 7.12, -5.662], [1.258, 4.448, -5.66], [3.777, 4.454, -5.662], [2.518, 0.003, -5.66], [-0.0, 0.001, -5.661], [1.258, 0.893, -5.666], [3.778, 0.892, -5.661], [5.034, 7.119, -5.662], [2.517, 2.671, -4.406], [2.518, 9.791, -4.406], [-0.0, 2.669, -4.405], [2.517, 6.232, -4.405], [0.002, 9.79, -4.407], [1.26, 8.9, -4.404], [3.775, 1.78, -4.404], [5.036, 6.232, -4.404], [1.258, 5.339, -4.405], [1.259, 1.778, -4.405], [3.777, 8.902, -4.405], [3.777, 5.341, -4.403], [0.0, 7.121, -3.147], [3.777, 4.451, -3.147], [0.0, 0.0, -3.147], [3.777, 8.011, -3.147], [0.0, 3.561, -3.147], [3.777, 0.89, -3.147], [2.518, 7.121, -3.147], [1.259, 4.451, -3.147], [2.518, 0.0, -3.147], [1.259, 8.011, -3.147], [2.518, 3.561, -3.147], [1.259, 0.89, -3.147], [1.259, 8.902, -1.888], [0.0, 6.231, -1.888], [1.259, 1.78, -1.888], [0.0, 9.792, -1.888], [1.259, 5.341, -1.888], [0.0, 2.67, -1.888], [3.777, 8.902, -1.888], [2.518, 6.231, -1.888], [3.777, 1.78, -1.888], [2.518, 9.792, -1.888], [3.777, 5.341, -1.888], [2.518, 2.67, -1.888], [2.518, 0.0, -0.629], [1.259, 8.011, -0.629], [2.518, 3.561, -0.629], [1.259, 0.89, -0.629], [2.518, 7.121, -0.629], [1.259, 4.451, -0.629], [0.0, 0.0, -0.629], [3.777, 8.011, -0.629], [0.0, 3.561, -0.629], [3.777, 0.89, -0.629], [0.0, 7.121, -0.629], [3.777, 4.451, -0.629], [3.777, 1.78, 0.629], [2.518, 9.792, 0.629], [3.777, 5.341, 0.629], [2.518, 2.67, 0.629], [3.777, 8.902, 0.629], [2.518, 6.231, 0.629], [1.259, 1.78, 0.629], [0.0, 9.792, 0.629], [1.259, 5.341, 0.629], [0.0, 2.67, 0.629], [1.259, 8.902, 0.629], [0.0, 6.231, 0.629], [0.0, 3.561, 1.888], [3.777, 0.89, 1.888], [0.0, 7.121, 1.888], [3.777, 4.451, 1.888], [0.0, 0.0, 1.888], [3.777, 8.011, 1.888], [2.518, 3.561, 1.888], [1.259, 0.89, 1.888], [2.518, 7.121, 1.888], [1.259, 4.451, 1.888], [2.518, 0.0, 1.888], [1.259, 8.011, 1.888], [1.259, 5.341, 3.147], [0.0, 2.67, 3.147], [1.259, 8.902, 3.147], [0.0, 6.231, 3.147], [1.259, 1.78, 3.147], [0.0, 9.792, 3.147], [3.777, 5.341, 3.147], [2.518, 2.67, 3.147], [3.777, 8.902, 3.147], [2.518, 6.231, 3.147], [3.777, 1.78, 3.147], [2.518, 9.792, 3.147], [0.001, 3.558, 4.404], [3.778, 0.89, 4.406], [1.26, 0.89, 4.404], [3.777, 4.449, 4.402], [2.519, 7.118, 4.407], [1.261, 8.009, 4.404], [2.518, 3.558, 4.406], [3.778, 8.008, 4.404], [0.002, -0.002, 4.405], [0.002, 7.119, 4.406], [2.519, -0.002, 4.404], [1.26, 4.449, 4.404], [3.778, 1.779, 5.664], [2.519, 6.228, 5.662], [0.003, 2.669, 5.66], [0.002, 6.231, 5.663], [1.262, 1.778, 5.663], [2.52, 9.789, 5.66], [2.519, 2.671, 5.663], [1.261, 8.898, 5.662], [3.779, 8.898, 5.661], [3.779, 5.338, 5.661], [0.003, 9.789, 5.66], [1.26, 5.339, 5.662], [0.002, 7.121, 6.919], [0.001, 3.558, 6.918], [2.519, -0.003, 6.916], [2.518, 7.118, 6.92], [3.778, 0.889, 6.919], [1.261, 8.011, 6.919], [0.003, -0.002, 6.918], [1.262, 0.89, 6.921], [2.519, 3.561, 6.92], [3.778, 4.449, 6.918], [3.778, 8.011, 6.92], [1.259, 4.451, 6.92], [1.258, 8.904, 8.178], [-0.001, 2.667, 8.179], [3.776, 1.782, 8.177], [1.261, 1.787, 8.18], [0.001, 6.226, 8.178], [2.517, 9.785, 8.177], [2.518, 6.225, 8.18], [3.78, 8.907, 8.178], [0.003, 9.791, 8.182], [1.258, 5.343, 8.18], [3.778, 5.344, 8.177], [2.52, 2.669, 8.179], [1.258, 7.995, 9.408], [2.519, 0.02, 9.402], [1.26, 4.432, 9.411], [5.038, 0.014, 9.416], [1.259, 0.87, 9.405], [3.777, 4.428, 9.402], [3.78, 0.87, 9.406], [0.002, 7.144, 9.401], [0.001, 3.577, 9.409], [3.777, 7.994, 9.408], [2.516, 7.138, 9.411], [2.517, 3.578, 9.411], [1.259, 5.023, 10.333], [1.255, 1.467, 10.326], [1.268, 8.588, 10.331], [3.776, 8.588, 10.328], [3.78, 1.462, 10.328], [5.042, 10.107, 10.34], [5.03, 2.986, 10.333], [3.788, 5.025, 10.325], [2.526, 10.108, 10.333], [0.011, 6.541, 10.33], [2.515, 6.552, 10.336], [2.517, 2.982, 10.336], [3.54, 3.734, 12.499], [1.904, 0.157, 12.513], [0.184, 7.281, 12.504], [4.353, 1.261, 13.197], [0.965, 4.801, 13.208], [2.643, 8.361, 13.226], [3.513, 5.878, 14.022], [0.152, 9.444, 14.006], [1.855, 2.314, 14.024], [4.482, 3.346, 14.733], [2.823, -0.202, 14.744], [1.119, 6.902, 14.736], [0.308, 0.864, 15.697], [1.992, 4.42, 15.703], [3.682, 7.983, 15.709], [2.832, 1.926, 16.511], [4.514, 5.489, 16.5], [1.167, 9.056, 16.485], [0.32, 2.994, 17.29], [2.002, 6.556, 17.287], [3.691, 10.114, 17.3], [2.927, 4.045, 18.14], [4.608, 7.608, 18.144], [1.239, 0.479, 18.136], [3.848, 1.534, 19.0], [0.483, 5.099, 18.992], [2.151, 8.657, 18.986], [1.34, 2.607, 19.776], [3.013, 6.164, 19.78], [4.679, 9.715, 19.801], [3.855, 3.67, 20.582], [0.496, 7.225, 20.588], [2.158, 0.108, 20.57]]}, "structure_relaxed_in_r2scan": {"lattice_angstrom": [[5.035, 0.0, 0.0], [0.0, 10.682, 0.0], [0.823, -5.357, 36.29]], "species": ["V", "V", "V", "Pd", "Pd", "Pd", "Pd", "Pd", "Pd", "Pd", "Pd", "Pd", "H", "H", "H", "H", "H", "H", "H", "H", "H", "H", "H", "H", "C", "C", "C", "C", "C", "C", "C", "C", "C", "C", "C", "C", "C", "C", "C", "C", "C", "C", "C", "C", "C", "C", "C", "C", "C", "C", "C", "C", "C", "C", "C", "C", "C", "C", "C", "C", "C", "C", "C", "C", "C", "C", "C", "C", "C", "C", "C", "C", "C", "C", "C", "C", "C", "C", "C", "C", "C", "C", "C", "C", "C", "C", "C", "C", "C", "C", "C", "C", "C", "C", "C", "C", "C", "C", "C", "C", "C", "C", "C", "C", "C", "C", "C", "C", "C", "C", "C", "C", "C", "C", "C", "C", "C", "C", "C", "C", "C", "C", "C", "C", "C", "C", "C", "C", "C", "C", "C", "C", "C", "C", "C", "C", "C", "C", "C", "C", "C", "C", "C", "C", "C", "C", "C", "C", "C", "C", "C", "C", "C", "C", "C", "C", "C", "C", "C", "C", "C", "C", "C", "C", "C", "C", "C", "C", "C", "C", "C", "C", "C", "C", "C", "C", "C", "C", "C", "C", "C", "C", "C", "C", "C", "C", "C", "C", "C", "C", "C", "C", "C", "C", "C", "C", "C", "C", "C", "C", "C", "C", "C", "C", "C", "C", "C", "C", "C", "C", "C", "C", "C", "C", "C", "C", "H", "H", "H", "H", "H", "H", "H", "H", "H", "H", "H", "H", "Pd", "Pd", "Pd", "Pd", "Pd", "Pd", "Pd", "Pd", "Pd", "V", "V", "V", "Pd", "Pd", "Pd", "Pd", "Pd", "Pd", "Pd", "Pd", "Pd", "V", "V", "V", "Pd", "Pd", "Pd", "Pd", "Pd", "Pd", "Pd", "Pd", "Pd"], "cartesian_positions_angstrom": [[3.967, 6.56, -14.795], [2.221, 2.919, -14.805], [0.585, 10.08, -14.795], [3.252, 0.401, -14.052], [1.616, 7.528, -14.068], [5.016, 3.927, -14.0], [2.486, 5.055, -13.318], [4.137, 8.614, -13.266], [0.736, 1.435, -13.233], [4.924, 6.135, -12.561], [3.183, 2.573, -12.564], [1.555, 9.664, -12.535], [1.25, 8.317, -10.336], [2.512, 6.794, -10.335], [1.256, 1.207, -10.339], [5.031, 6.81, -10.332], [0.0, 10.364, -10.342], [3.774, 8.328, -10.342], [1.253, 4.76, -10.335], [2.508, 3.246, -10.338], [2.518, 10.366, -10.342], [5.031, 3.242, -10.34], [3.77, 4.763, -10.334], [3.777, 1.201, -10.334], [2.514, 6.21, -9.411], [3.774, 8.917, -9.418], [5.032, 2.653, -9.419], [1.252, 8.916, -9.417], [3.774, 1.797, -9.414], [1.256, 5.354, -9.415], [1.252, 1.796, -9.416], [2.514, 9.767, -9.42], [-0.005, 9.774, -9.42], [3.771, 5.354, -9.412], [5.031, 6.205, -9.408], [2.511, 2.647, -9.414], [2.517, 3.558, -8.186], [5.03, 3.559, -8.184], [3.77, 0.88, -8.187], [2.518, 7.124, -8.183], [2.511, -0.005, -8.189], [-0.002, -0.0, -8.188], [1.257, 4.44, -8.184], [3.772, 4.445, -8.184], [1.256, 0.884, -8.19], [3.775, 8.01, -8.186], [1.258, 8.008, -8.185], [-0.002, 7.125, -8.183], [3.772, 5.336, -6.921], [1.258, 1.775, -6.926], [1.258, 5.334, -6.921], [1.256, 8.9, -6.922], [3.774, 8.902, -6.921], [3.775, 1.776, -6.927], [2.514, 6.23, -6.922], [2.517, 2.667, -6.922], [-0.001, 2.666, -6.923], [-0.002, 9.793, -6.923], [2.514, 9.793, -6.92], [5.034, 6.225, -6.924], [0.0, 3.556, -5.665], [2.52, 3.561, -5.666], [1.253, 8.011, -5.663], [3.773, 8.012, -5.663], [2.513, 7.122, -5.665], [1.258, 4.447, -5.661], [3.779, 4.45, -5.661], [2.518, 0.002, -5.661], [-0.001, -0.0, -5.663], [1.258, 0.89, -5.665], [3.778, 0.892, -5.665], [5.03, 7.119, -5.668], [2.516, 2.672, -4.407], [2.516, 9.792, -4.405], [-0.002, 2.668, -4.406], [2.516, 6.232, -4.406], [0.001, 9.792, -4.405], [1.259, 8.9, -4.405], [3.774, 1.78, -4.405], [5.034, 6.232, -4.407], [1.257, 5.342, -4.405], [1.258, 1.78, -4.406], [3.776, 8.903, -4.404], [3.775, 5.342, -4.405], [0.0, 7.121, -3.147], [3.777, 4.451, -3.147], [0.0, 0.0, -3.147], [3.777, 8.011, -3.147], [0.0, 3.561, -3.147], [3.777, 0.89, -3.147], [2.518, 7.121, -3.147], [1.259, 4.451, -3.147], [2.518, 0.0, -3.147], [1.259, 8.011, -3.147], [2.518, 3.561, -3.147], [1.259, 0.89, -3.147], [1.259, 8.902, -1.888], [0.0, 6.231, -1.888], [1.259, 1.78, -1.888], [0.0, 9.792, -1.888], [1.259, 5.341, -1.888], [0.0, 2.67, -1.888], [3.777, 8.902, -1.888], [2.518, 6.231, -1.888], [3.777, 1.78, -1.888], [2.518, 9.792, -1.888], [3.777, 5.341, -1.888], [2.518, 2.67, -1.888], [2.518, 0.0, -0.629], [1.259, 8.011, -0.629], [2.518, 3.561, -0.629], [1.259, 0.89, -0.629], [2.518, 7.121, -0.629], [1.259, 4.451, -0.629], [0.0, 0.0, -0.629], [3.777, 8.011, -0.629], [0.0, 3.561, -0.629], [3.777, 0.89, -0.629], [0.0, 7.121, -0.629], [3.777, 4.451, -0.629], [3.777, 1.78, 0.629], [2.518, 9.792, 0.629], [3.777, 5.341, 0.629], [2.518, 2.67, 0.629], [3.777, 8.902, 0.629], [2.518, 6.231, 0.629], [1.259, 1.78, 0.629], [0.0, 9.792, 0.629], [1.259, 5.341, 0.629], [0.0, 2.67, 0.629], [1.259, 8.902, 0.629], [0.0, 6.231, 0.629], [0.0, 3.561, 1.888], [3.777, 0.89, 1.888], [0.0, 7.121, 1.888], [3.777, 4.451, 1.888], [0.0, 0.0, 1.888], [3.777, 8.011, 1.888], [2.518, 3.561, 1.888], [1.259, 0.89, 1.888], [2.518, 7.121, 1.888], [1.259, 4.451, 1.888], [2.518, 0.0, 1.888], [1.259, 8.011, 1.888], [1.259, 5.341, 3.147], [0.0, 2.67, 3.147], [1.259, 8.902, 3.147], [0.0, 6.231, 3.147], [1.259, 1.78, 3.147], [0.0, 9.792, 3.147], [3.777, 5.341, 3.147], [2.518, 2.67, 3.147], [3.777, 8.902, 3.147], [2.518, 6.231, 3.147], [3.777, 1.78, 3.147], [2.518, 9.792, 3.147], [-0.006, 3.562, 4.402], [3.768, 0.89, 4.406], [1.253, 0.892, 4.408], [3.77, 4.448, 4.405], [2.512, 7.118, 4.406], [1.254, 8.009, 4.404], [2.509, 3.562, 4.405], [3.77, 8.008, 4.404], [-0.006, 0.001, 4.405], [-0.005, 7.119, 4.408], [2.51, -0.002, 4.407], [1.251, 4.451, 4.406], [3.768, 1.785, 5.662], [2.507, 6.229, 5.662], [-0.008, 2.675, 5.661], [-0.011, 6.232, 5.668], [1.251, 1.784, 5.666], [2.511, 9.79, 5.664], [2.509, 2.676, 5.666], [1.252, 8.899, 5.663], [3.77, 8.899, 5.664], [3.766, 5.34, 5.662], [-0.007, 9.791, 5.663], [1.247, 5.342, 5.664], [-0.014, 7.121, 6.926], [-0.01, 3.561, 6.923], [2.505, -0.0, 6.921], [2.502, 7.117, 6.92], [3.764, 0.892, 6.919], [1.244, 8.011, 6.922], [-0.011, 0.001, 6.92], [1.248, 0.893, 6.923], [2.504, 3.564, 6.923], [3.764, 4.451, 6.92], [3.761, 8.008, 6.923], [1.246, 4.456, 6.924], [1.246, 8.907, 8.181], [-0.013, 2.667, 8.185], [3.763, 1.784, 8.182], [1.252, 1.79, 8.183], [-0.009, 6.228, 8.186], [2.504, 9.79, 8.183], [2.508, 6.228, 8.184], [3.763, 8.906, 8.182], [-0.014, 9.789, 8.182], [1.249, 5.344, 8.19], [3.768, 5.344, 8.181], [2.51, 2.673, 8.184], [1.249, 8.002, 9.415], [2.506, 0.024, 9.408], [1.247, 4.433, 9.42], [5.024, 0.017, 9.412], [1.245, 0.876, 9.413], [3.768, 4.432, 9.41], [3.767, 0.873, 9.411], [-0.01, 7.148, 9.408], [-0.009, 3.576, 9.415], [3.762, 7.996, 9.413], [2.504, 7.14, 9.414], [2.506, 3.582, 9.414], [1.243, 5.023, 10.342], [1.246, 1.468, 10.336], [1.252, 8.591, 10.338], [3.762, 8.587, 10.334], [3.766, 1.463, 10.334], [5.024, 10.11, 10.334], [5.026, 2.988, 10.339], [3.768, 5.024, 10.334], [2.509, 10.11, 10.334], [-0.007, 6.545, 10.33], [2.503, 6.556, 10.338], [2.507, 2.989, 10.339], [3.491, 3.735, 12.527], [1.875, 0.163, 12.549], [0.152, 7.264, 12.553], [4.322, 1.281, 13.219], [0.908, 4.78, 13.273], [2.591, 8.367, 13.28], [3.424, 5.889, 14.037], [0.063, 9.472, 13.99], [1.808, 2.316, 14.057], [4.46, 3.309, 14.78], [2.838, -0.201, 14.793], [1.114, 6.866, 14.784], [0.279, 0.854, 15.714], [2.01, 4.387, 15.748], [3.727, 7.967, 15.733], [2.782, 1.881, 16.563], [4.509, 5.481, 16.498], [1.196, 9.065, 16.437], [0.277, 2.987, 17.286], [1.994, 6.562, 17.269], [3.723, 10.085, 17.328], [2.95, 4.035, 18.138], [4.642, 7.606, 18.142], [1.224, 0.436, 18.135], [3.912, 1.484, 19.019], [0.544, 5.075, 18.972], [2.147, 8.64, 18.962], [1.398, 2.591, 19.742], [3.077, 6.159, 19.741], [4.666, 9.658, 19.858], [3.896, 3.66, 20.537], [0.548, 7.189, 20.568], [2.131, 0.096, 20.531]]}}, {"contact_face": "(112)", "contact_strains_percent": [6.5, -1.7], "area_angstrom2": 53.8, "formula": "C192H24Pd42V13", "electron_barrier_eV": 4.83, "hole_barrier_eV": 0.46, "interface_energy_J_per_m2": 0.78, "k_mesh": [6, 4, 1], "largest_force_eV_per_angstrom": 0.207, "relaxation_settled": true, "thickest_mixed_layer_angstrom": 0.0, "contact_atoms": 55, "contact_atoms_over_3.6_angstrom_from_the_semiconductors": 50, "structure_from_the_learned_potential": {"lattice_angstrom": [[5.035, 0.0, 0.0], [0.0, 10.682, 0.0], [-0.552, -3.339, 38.904]], "species": ["Pd", "Pd", "Pd", "Pd", "V", "Pd", "V", "Pd", "V", "V", "Pd", "Pd", "Pd", "Pd", "Pd", "Pd", "H", "H", "H", "H", "H", "H", "H", "H", "H", "H", "H", "H", "C", "C", "C", "C", "C", "C", "C", "C", "C", "C", "C", "C", "C", "C", "C", "C", "C", "C", "C", "C", "C", "C", "C", "C", "C", "C", "C", "C", "C", "C", "C", "C", "C", "C", "C", "C", "C", "C", "C", "C", "C", "C", "C", "C", "C", "C", "C", "C", "C", "C", "C", "C", "C", "C", "C", "C", "C", "C", "C", "C", "C", "C", "C", "C", "C", "C", "C", "C", "C", "C", "C", "C", "C", "C", "C", "C", "C", "C", "C", "C", "C", "C", "C", "C", "C", "C", "C", "C", "C", "C", "C", "C", "C", "C", "C", "C", "C", "C", "C", "C", "C", "C", "C", "C", "C", "C", "C", "C", "C", "C", "C", "C", "C", "C", "C", "C", "C", "C", "C", "C", "C", "C", "C", "C", "C", "C", "C", "C", "C", "C", "C", "C", "C", "C", "C", "C", "C", "C", "C", "C", "C", "C", "C", "C", "C", "C", "C", "C", "C", "C", "C", "C", "C", "C", "C", "C", "C", "C", "C", "C", "C", "C", "C", "C", "C", "C", "C", "C", "C", "C", "C", "C", "C", "C", "C", "C", "C", "C", "C", "C", "C", "C", "C", "C", "C", "C", "C", "C", "C", "C", "C", "C", "H", "H", "H", "H", "H", "H", "H", "H", "H", "H", "H", "H", "Pd", "Pd", "Pd", "Pd", "Pd", "Pd", "V", "V", "Pd", "V", "Pd", "Pd", "Pd", "Pd", "Pd", "V", "V", "Pd", "Pd", "Pd", "Pd", "Pd", "Pd", "V", "V", "Pd", "Pd", "Pd", "Pd", "Pd", "Pd", "V", "V", "Pd", "Pd", "Pd", "Pd", "Pd", "Pd"], "cartesian_positions_angstrom": [[3.657, 7.102, -15.197], [1.22, 3.055, -15.211], [3.7, 1.73, -15.172], [1.217, 0.416, -15.187], [3.741, 4.429, -15.082], [1.192, 8.43, -15.166], [3.784, 9.726, -15.049], [1.266, 5.737, -15.148], [0.23, 1.739, -13.267], [2.937, 5.708, -13.229], [2.792, 3.168, -12.973], [2.824, 8.404, -12.971], [2.813, 0.433, -12.97], [0.218, 4.329, -12.955], [0.22, 7.041, -12.954], [0.229, 9.869, -12.902], [5.03, 6.798, -10.342], [1.259, 4.78, -10.336], [-0.014, 10.369, -10.339], [2.52, 3.234, -10.343], [2.511, 10.367, -10.336], [1.256, 8.333, -10.328], [3.77, 8.344, -10.333], [2.518, 6.808, -10.323], [3.775, 4.762, -10.319], [0.006, 3.238, -10.323], [3.788, 1.217, -10.335], [1.265, 1.202, -10.333], [1.254, 5.365, -9.408], [2.513, 9.78, -9.408], [5.029, 9.779, -9.411], [-0.005, 6.214, -9.409], [1.254, 8.928, -9.408], [2.515, 6.212, -9.402], [2.518, 2.649, -9.41], [3.77, 8.929, -9.405], [3.774, 5.36, -9.4], [1.259, 1.798, -9.413], [0.001, 2.651, -9.396], [3.778, 1.8, -9.406], [1.257, 4.449, -8.183], [1.255, 8.013, -8.183], [5.034, 7.126, -8.179], [3.774, 8.009, -8.182], [2.513, 7.128, -8.178], [-0.002, 10.688, -8.18], [2.514, 10.687, -8.176], [3.774, 0.887, -8.182], [2.516, 3.564, -8.182], [1.256, 0.89, -8.181], [3.774, 4.448, -8.172], [-0.003, 3.566, -8.174], [1.256, 8.903, -6.921], [5.035, 6.23, -6.919], [1.26, 5.34, -6.921], [1.259, 1.781, -6.921], [2.517, 6.235, -6.92], [2.518, 2.671, -6.918], [2.518, 9.79, -6.921], [3.777, 8.902, -6.922], [3.778, 1.778, -6.92], [-0.003, 9.795, -6.92], [3.774, 5.344, -6.917], [0.001, 2.672, -6.917], [-0.005, 7.121, -5.661], [1.255, 8.01, -5.663], [3.775, 8.016, -5.662], [3.776, 0.89, -5.661], [-0.001, 10.682, -5.66], [1.259, 4.451, -5.662], [2.519, 3.562, -5.658], [3.779, 4.453, -5.66], [2.518, -0.002, -5.663], [2.518, 7.124, -5.662], [0.002, 3.558, -5.656], [1.259, 0.891, -5.664], [5.034, 6.23, -4.403], [3.778, 1.779, -4.404], [5.035, 9.792, -4.403], [1.257, 8.9, -4.404], [2.514, 9.794, -4.403], [3.774, 8.904, -4.403], [2.52, 2.669, -4.403], [5.04, 2.666, -4.4], [1.259, 5.34, -4.405], [3.774, 5.341, -4.4], [2.517, 6.234, -4.405], [1.263, 1.777, -4.402], [0.0, 7.121, -3.147], [3.777, 4.451, -3.147], [0.0, 0.0, -3.147], [3.777, 8.011, -3.147], [0.0, 3.561, -3.147], [3.777, 0.89, -3.147], [2.518, 7.121, -3.147], [1.259, 4.451, -3.147], [2.518, 0.0, -3.147], [1.259, 8.011, -3.147], [2.518, 3.561, -3.147], [1.259, 0.89, -3.147], [1.259, 8.902, -1.888], [0.0, 6.231, -1.888], [1.259, 1.78, -1.888], [0.0, 9.792, -1.888], [1.259, 5.341, -1.888], [0.0, 2.67, -1.888], [3.777, 8.902, -1.888], [2.518, 6.231, -1.888], [3.777, 1.78, -1.888], [2.518, 9.792, -1.888], [3.777, 5.341, -1.888], [2.518, 2.67, -1.888], [2.518, 0.0, -0.629], [1.259, 8.011, -0.629], [2.518, 3.561, -0.629], [1.259, 0.89, -0.629], [2.518, 7.121, -0.629], [1.259, 4.451, -0.629], [0.0, 0.0, -0.629], [3.777, 8.011, -0.629], [0.0, 3.561, -0.629], [3.777, 0.89, -0.629], [0.0, 7.121, -0.629], [3.777, 4.451, -0.629], [3.777, 1.78, 0.629], [2.518, 9.792, 0.629], [3.777, 5.341, 0.629], [2.518, 2.67, 0.629], [3.777, 8.902, 0.629], [2.518, 6.231, 0.629], [1.259, 1.78, 0.629], [0.0, 9.792, 0.629], [1.259, 5.341, 0.629], [0.0, 2.67, 0.629], [1.259, 8.902, 0.629], [0.0, 6.231, 0.629], [0.0, 3.561, 1.888], [3.777, 0.89, 1.888], [0.0, 7.121, 1.888], [3.777, 4.451, 1.888], [0.0, 0.0, 1.888], [3.777, 8.011, 1.888], [2.518, 3.561, 1.888], [1.259, 0.89, 1.888], [2.518, 7.121, 1.888], [1.259, 4.451, 1.888], [2.518, 0.0, 1.888], [1.259, 8.011, 1.888], [1.259, 5.341, 3.147], [0.0, 2.67, 3.147], [1.259, 8.902, 3.147], [0.0, 6.231, 3.147], [1.259, 1.78, 3.147], [0.0, 9.792, 3.147], [3.777, 5.341, 3.147], [2.518, 2.67, 3.147], [3.777, 8.902, 3.147], [2.518, 6.231, 3.147], [3.777, 1.78, 3.147], [2.518, 9.792, 3.147], [2.518, 7.121, 4.402], [3.779, 0.89, 4.403], [2.519, 0.0, 4.401], [5.038, -0.0, 4.402], [2.519, 3.562, 4.404], [3.777, 4.453, 4.405], [3.777, 8.011, 4.403], [5.036, 7.122, 4.401], [1.261, 0.892, 4.405], [1.26, 8.011, 4.403], [5.037, 3.564, 4.402], [1.261, 4.454, 4.404], [5.036, 9.791, 5.658], [1.261, 8.902, 5.659], [3.778, 1.784, 5.66], [1.261, 1.783, 5.662], [2.518, 9.795, 5.661], [0.002, 2.674, 5.661], [3.776, 8.902, 5.66], [2.519, 6.237, 5.663], [3.776, 5.344, 5.662], [2.519, 2.675, 5.664], [5.034, 6.235, 5.66], [1.26, 5.346, 5.662], [5.036, -0.001, 6.916], [2.519, 0.003, 6.919], [3.779, 0.892, 6.916], [1.258, 0.892, 6.918], [1.258, 8.012, 6.918], [-0.0, 3.566, 6.92], [5.036, 7.12, 6.92], [2.518, 7.123, 6.922], [2.517, 3.565, 6.924], [3.778, 8.012, 6.918], [3.776, 4.456, 6.922], [1.259, 4.456, 6.922], [0.001, 9.785, 8.172], [3.778, 1.786, 8.175], [2.52, 9.789, 8.177], [1.259, 1.786, 8.177], [1.262, 8.905, 8.176], [2.517, 6.229, 8.182], [0.0, 2.67, 8.176], [3.776, 8.903, 8.178], [5.035, 6.229, 8.184], [2.519, 2.668, 8.182], [3.776, 5.347, 8.185], [1.258, 5.346, 8.185], [1.263, 7.995, 9.403], [5.037, 0.02, 9.394], [1.26, 0.869, 9.398], [3.779, 0.871, 9.398], [3.774, 7.992, 9.406], [2.517, 7.14, 9.41], [2.521, 0.021, 9.405], [0.003, 7.148, 9.408], [2.519, 3.582, 9.412], [5.037, 3.582, 9.408], [1.262, 4.434, 9.414], [3.777, 4.434, 9.415], [1.274, 8.586, 10.326], [5.036, 10.111, 10.317], [3.779, 1.461, 10.322], [3.771, 8.587, 10.327], [1.265, 1.455, 10.326], [-0.001, 2.985, 10.325], [2.518, 6.555, 10.339], [2.509, 2.982, 10.335], [3.776, 5.028, 10.337], [1.271, 5.026, 10.338], [2.52, 10.114, 10.338], [0.014, 6.558, 10.343], [0.144, 6.569, 12.74], [0.157, 0.94, 12.761], [2.606, 10.402, 12.805], [2.6, 7.758, 12.829], [2.582, 5.133, 12.866], [2.59, 2.362, 12.863], [0.233, 9.09, 13.106], [1.66, 6.383, 14.871], [4.299, 5.083, 14.963], [1.664, 1.108, 14.87], [4.294, 2.416, 14.968], [4.255, 7.768, 15.022], [4.24, 10.412, 15.02], [1.77, 9.092, 15.037], [1.804, 3.747, 14.993], [3.398, 9.084, 17.228], [3.34, 3.746, 17.106], [3.364, 1.098, 17.17], [3.371, 6.4, 17.172], [0.842, 10.442, 17.185], [0.851, 5.093, 17.157], [0.846, 2.402, 17.156], [0.852, 7.735, 17.192], [4.97, 6.408, 19.352], [4.953, 1.087, 19.346], [4.974, 9.085, 19.369], [4.964, 3.752, 19.346], [2.464, 7.758, 19.363], [2.451, 2.43, 19.349], [2.453, 10.417, 19.354], [2.452, 5.069, 19.355], [1.556, 3.756, 21.547], [1.519, 9.085, 21.488], [1.543, 6.406, 21.543], [1.509, 1.094, 21.513], [4.07, 5.095, 21.544], [4.048, 10.431, 21.53], [4.057, 7.732, 21.554], [4.061, 2.404, 21.545]]}, "structure_relaxed_in_r2scan": {"lattice_angstrom": [[5.035, 0.0, 0.0], [0.0, 10.682, 0.0], [-0.593, -3.36, 38.91]], "species": ["Pd", "Pd", "Pd", "Pd", "V", "Pd", "V", "Pd", "V", "V", "Pd", "Pd", "Pd", "Pd", "Pd", "Pd", "H", "H", "H", "H", "H", "H", "H", "H", "H", "H", "H", "H", "C", "C", "C", "C", "C", "C", "C", "C", "C", "C", "C", "C", "C", "C", "C", "C", "C", "C", "C", "C", "C", "C", "C", "C", "C", "C", "C", "C", "C", "C", "C", "C", "C", "C", "C", "C", "C", "C", "C", "C", "C", "C", "C", "C", "C", "C", "C", "C", "C", "C", "C", "C", "C", "C", "C", "C", "C", "C", "C", "C", "C", "C", "C", "C", "C", "C", "C", "C", "C", "C", "C", "C", "C", "C", "C", "C", "C", "C", "C", "C", "C", "C", "C", "C", "C", "C", "C", "C", "C", "C", "C", "C", "C", "C", "C", "C", "C", "C", "C", "C", "C", "C", "C", "C", "C", "C", "C", "C", "C", "C", "C", "C", "C", "C", "C", "C", "C", "C", "C", "C", "C", "C", "C", "C", "C", "C", "C", "C", "C", "C", "C", "C", "C", "C", "C", "C", "C", "C", "C", "C", "C", "C", "C", "C", "C", "C", "C", "C", "C", "C", "C", "C", "C", "C", "C", "C", "C", "C", "C", "C", "C", "C", "C", "C", "C", "C", "C", "C", "C", "C", "C", "C", "C", "C", "C", "C", "C", "C", "C", "C", "C", "C", "C", "C", "C", "C", "C", "C", "C", "C", "C", "C", "H", "H", "H", "H", "H", "H", "H", "H", "H", "H", "H", "H", "Pd", "Pd", "Pd", "Pd", "Pd", "Pd", "V", "V", "Pd", "V", "Pd", "Pd", "Pd", "Pd", "Pd", "V", "V", "Pd", "Pd", "Pd", "Pd", "Pd", "Pd", "V", "V", "Pd", "Pd", "Pd", "Pd", "Pd", "Pd", "V", "V", "Pd", "Pd", "Pd", "Pd", "Pd", "Pd"], "cartesian_positions_angstrom": [[3.641, 7.123, -15.219], [1.206, 3.074, -15.174], [3.688, 1.747, -15.199], [1.198, 0.426, -15.161], [3.762, 4.448, -15.034], [1.178, 8.436, -15.17], [3.79, 9.759, -15.06], [1.244, 5.739, -15.098], [0.178, 1.748, -13.246], [2.958, 5.734, -13.228], [2.785, 3.173, -12.988], [2.78, 8.402, -12.968], [2.808, 0.427, -12.973], [0.215, 4.312, -12.915], [0.183, 7.051, -12.957], [0.214, 9.873, -12.912], [5.041, 6.8, -10.346], [1.257, 4.768, -10.337], [-0.003, 10.352, -10.341], [2.526, 3.244, -10.335], [2.521, 10.346, -10.341], [1.265, 8.335, -10.34], [3.781, 8.339, -10.343], [2.507, 6.808, -10.338], [3.784, 4.775, -10.343], [-0.01, 3.245, -10.339], [3.778, 1.21, -10.332], [1.271, 1.213, -10.34], [1.257, 5.361, -9.415], [2.522, 9.769, -9.41], [5.04, 9.77, -9.411], [0.0, 6.215, -9.416], [1.264, 8.919, -9.413], [2.515, 6.213, -9.418], [2.519, 2.653, -9.41], [3.781, 8.918, -9.413], [3.777, 5.365, -9.421], [1.261, 1.802, -9.416], [0.0, 2.652, -9.418], [3.776, 1.801, -9.409], [1.259, 4.448, -8.185], [1.262, 8.005, -8.184], [5.037, 7.125, -8.187], [3.778, 8.007, -8.182], [2.52, 7.124, -8.186], [0.002, 10.687, -8.184], [2.521, 10.685, -8.184], [3.778, 0.888, -8.181], [2.519, 3.569, -8.186], [1.262, 0.888, -8.189], [3.778, 4.452, -8.193], [-0.0, 3.563, -8.189], [1.263, 8.902, -6.925], [5.039, 6.233, -6.923], [1.259, 5.341, -6.926], [1.262, 1.78, -6.923], [2.517, 6.231, -6.922], [2.522, 2.673, -6.926], [2.52, 9.794, -6.922], [3.778, 8.903, -6.921], [3.778, 1.781, -6.922], [0.004, 9.791, -6.924], [3.779, 5.34, -6.925], [0.001, 2.673, -6.923], [0.002, 7.121, -5.664], [1.259, 8.013, -5.668], [3.779, 8.011, -5.664], [3.779, 0.895, -5.664], [0.002, 10.683, -5.666], [1.261, 4.453, -5.665], [2.521, 3.561, -5.666], [3.777, 4.455, -5.664], [2.52, 0.004, -5.666], [2.518, 7.124, -5.665], [-0.001, 3.563, -5.664], [1.26, 0.891, -5.664], [5.036, 6.23, -4.406], [3.777, 1.78, -4.402], [5.037, 9.792, -4.406], [1.261, 8.901, -4.408], [2.52, 9.793, -4.41], [3.779, 8.902, -4.406], [2.519, 2.67, -4.406], [5.036, 2.669, -4.407], [1.261, 5.342, -4.404], [3.776, 5.343, -4.407], [2.518, 6.232, -4.407], [1.26, 1.78, -4.408], [0.0, 7.121, -3.147], [3.777, 4.451, -3.147], [0.0, 0.0, -3.147], [3.777, 8.011, -3.147], [0.0, 3.561, -3.147], [3.777, 0.89, -3.147], [2.518, 7.121, -3.147], [1.259, 4.451, -3.147], [2.518, 0.0, -3.147], [1.259, 8.011, -3.147], [2.518, 3.561, -3.147], [1.259, 0.89, -3.147], [1.259, 8.902, -1.888], [0.0, 6.231, -1.888], [1.259, 1.78, -1.888], [0.0, 9.792, -1.888], [1.259, 5.341, -1.888], [0.0, 2.67, -1.888], [3.777, 8.902, -1.888], [2.518, 6.231, -1.888], [3.777, 1.78, -1.888], [2.518, 9.792, -1.888], [3.777, 5.341, -1.888], [2.518, 2.67, -1.888], [2.518, 0.0, -0.629], [1.259, 8.011, -0.629], [2.518, 3.561, -0.629], [1.259, 0.89, -0.629], [2.518, 7.121, -0.629], [1.259, 4.451, -0.629], [0.0, 0.0, -0.629], [3.777, 8.011, -0.629], [0.0, 3.561, -0.629], [3.777, 0.89, -0.629], [0.0, 7.121, -0.629], [3.777, 4.451, -0.629], [3.777, 1.78, 0.629], [2.518, 9.792, 0.629], [3.777, 5.341, 0.629], [2.518, 2.67, 0.629], [3.777, 8.902, 0.629], [2.518, 6.231, 0.629], [1.259, 1.78, 0.629], [0.0, 9.792, 0.629], [1.259, 5.341, 0.629], [0.0, 2.67, 0.629], [1.259, 8.902, 0.629], [0.0, 6.231, 0.629], [0.0, 3.561, 1.888], [3.777, 0.89, 1.888], [0.0, 7.121, 1.888], [3.777, 4.451, 1.888], [0.0, 0.0, 1.888], [3.777, 8.011, 1.888], [2.518, 3.561, 1.888], [1.259, 0.89, 1.888], [2.518, 7.121, 1.888], [1.259, 4.451, 1.888], [2.518, 0.0, 1.888], [1.259, 8.011, 1.888], [1.259, 5.341, 3.147], [0.0, 2.67, 3.147], [1.259, 8.902, 3.147], [0.0, 6.231, 3.147], [1.259, 1.78, 3.147], [0.0, 9.792, 3.147], [3.777, 5.341, 3.147], [2.518, 2.67, 3.147], [3.777, 8.902, 3.147], [2.518, 6.231, 3.147], [3.777, 1.78, 3.147], [2.518, 9.792, 3.147], [2.516, 7.122, 4.407], [3.775, 0.89, 4.406], [2.515, -0.0, 4.408], [5.033, -0.002, 4.406], [2.516, 3.56, 4.408], [3.775, 4.451, 4.407], [3.776, 8.011, 4.406], [5.034, 7.121, 4.408], [1.256, 0.891, 4.406], [1.257, 8.012, 4.406], [5.035, 3.56, 4.409], [1.258, 4.452, 4.407], [5.033, 9.792, 5.666], [1.256, 8.901, 5.665], [3.774, 1.78, 5.664], [1.257, 1.781, 5.665], [2.515, 9.792, 5.667], [-0.003, 2.668, 5.667], [3.774, 8.901, 5.664], [2.516, 6.231, 5.666], [3.774, 5.34, 5.667], [2.516, 2.669, 5.667], [5.035, 6.227, 5.665], [1.259, 5.339, 5.666], [5.033, 0.001, 6.923], [2.514, 0.001, 6.924], [3.774, 0.891, 6.921], [1.255, 0.892, 6.922], [1.256, 8.009, 6.92], [-0.002, 3.56, 6.924], [5.033, 7.12, 6.921], [2.515, 7.121, 6.922], [2.516, 3.563, 6.924], [3.774, 8.009, 6.92], [3.776, 4.451, 6.926], [1.256, 4.452, 6.925], [-0.003, 9.786, 8.18], [3.775, 1.786, 8.183], [2.516, 9.787, 8.183], [1.256, 1.786, 8.183], [1.256, 8.906, 8.177], [2.517, 6.228, 8.183], [-0.002, 2.668, 8.186], [3.774, 8.906, 8.178], [5.034, 6.225, 8.183], [2.515, 2.666, 8.185], [3.774, 5.345, 8.187], [1.258, 5.346, 8.186], [1.255, 7.996, 9.406], [5.032, 0.023, 9.401], [1.255, 0.874, 9.41], [3.772, 0.873, 9.41], [3.773, 7.995, 9.407], [2.514, 7.141, 9.408], [2.512, 0.022, 9.406], [-0.004, 7.143, 9.405], [2.515, 3.577, 9.417], [5.034, 3.578, 9.418], [1.257, 4.433, 9.415], [3.774, 4.431, 9.416], [1.265, 8.584, 10.33], [5.032, 10.12, 10.328], [3.773, 1.459, 10.336], [3.77, 8.584, 10.331], [1.258, 1.459, 10.338], [-0.004, 2.987, 10.338], [2.513, 6.558, 10.335], [2.511, 2.983, 10.342], [3.772, 5.023, 10.34], [1.263, 5.023, 10.339], [2.509, 10.122, 10.337], [0.0, 6.56, 10.339], [0.165, 6.582, 12.764], [0.169, 0.914, 12.779], [2.619, 10.41, 12.895], [2.62, 7.754, 12.912], [2.608, 5.122, 12.904], [2.613, 2.365, 12.902], [0.319, 9.085, 13.174], [1.646, 6.362, 14.925], [4.307, 5.081, 14.994], [1.653, 1.122, 14.927], [4.303, 2.41, 15.002], [4.304, 7.763, 15.057], [4.299, 10.409, 15.056], [1.826, 9.091, 15.148], [1.822, 3.742, 15.041], [3.451, 9.084, 17.265], [3.33, 3.742, 17.116], [3.348, 1.09, 17.194], [3.349, 6.391, 17.187], [0.817, 10.441, 17.256], [0.835, 5.086, 17.182], [0.837, 2.399, 17.185], [0.819, 7.728, 17.252], [4.96, 6.406, 19.372], [4.96, 1.092, 19.386], [4.982, 9.077, 19.415], [4.942, 3.744, 19.364], [2.469, 7.757, 19.388], [2.428, 2.424, 19.383], [2.46, 10.42, 19.4], [2.427, 5.065, 19.379], [1.539, 3.753, 21.571], [1.512, 9.093, 21.532], [1.527, 6.404, 21.574], [1.516, 1.097, 21.575], [4.055, 5.09, 21.548], [4.076, 10.433, 21.555], [4.056, 7.727, 21.567], [4.062, 2.404, 21.571]]}}, {"contact_face": "(103)", "contact_strains_percent": [5.6, -4.4], "area_angstrom2": 53.8, "formula": "C168H24Pd36V10", "electron_barrier_eV": 4.86, "hole_barrier_eV": 0.43, "interface_energy_J_per_m2": 0.72, "k_mesh": [4, 4, 1], "largest_force_eV_per_angstrom": 0.29, "relaxation_settled": true, "thickest_mixed_layer_angstrom": 0.0, "contact_atoms": 46, "contact_atoms_over_3.6_angstrom_from_the_semiconductors": 41, "structure_from_the_learned_potential": {"lattice_angstrom": [[2.518, 7.121, 0.0], [-7.553, 0.0, 0.0], [2.817, 1.938, 33.882]], "species": ["Pd", "Pd", "Pd", "Pd", "Pd", "Pd", "V", "V", "Pd", "Pd", "Pd", "Pd", "Pd", "Pd", "H", "H", "H", "H", "H", "H", "H", "H", "H", "H", "H", "H", "C", "C", "C", "C", "C", "C", "C", "C", "C", "C", "C", "C", "C", "C", "C", "C", "C", "C", "C", "C", "C", "C", "C", "C", "C", "C", "C", "C", "C", "C", "C", "C", "C", "C", "C", "C", "C", "C", "C", "C", "C", "C", "C", "C", "C", "C", "C", "C", "C", "C", "C", "C", "C", "C", "C", "C", "C", "C", "C", "C", "C", "C", "C", "C", "C", "C", "C", "C", "C", "C", "C", "C", "C", "C", "C", "C", "C", "C", "C", "C", "C", "C", "C", "C", "C", "C", "C", "C", "C", "C", "C", "C", "C", "C", "C", "C", "C", "C", "C", "C", "C", "C", "C", "C", "C", "C", "C", "C", "C", "C", "C", "C", "C", "C", "C", "C", "C", "C", "C", "C", "C", "C", "C", "C", "C", "C", "C", "C", "C", "C", "C", "C", "C", "C", "C", "C", "C", "C", "C", "C", "C", "C", "C", "C", "C", "C", "C", "C", "C", "C", "C", "C", "C", "C", "C", "C", "C", "C", "C", "C", "C", "C", "C", "C", "C", "C", "C", "C", "H", "H", "H", "H", "H", "H", "H", "H", "H", "H", "H", "H", "Pd", "Pd", "Pd", "Pd", "Pd", "Pd", "V", "V", "Pd", "Pd", "Pd", "Pd", "Pd", "Pd", "V", "V", "Pd", "Pd", "Pd", "Pd", "Pd", "Pd", "V", "V", "Pd", "Pd", "Pd", "Pd", "Pd", "Pd", "V", "V"], "cartesian_positions_angstrom": [[0.641, 4.356, -12.982], [-0.616, 0.799, -12.981], [-5.487, 0.117, -12.422], [-4.233, 3.673, -12.42], [-0.346, 6.562, -11.939], [-1.616, 2.998, -11.951], [2.255, 5.901, -11.366], [-6.549, 2.331, -11.354], [-2.595, 5.182, -10.859], [-3.863, 1.618, -10.844], [0.09, 4.423, -10.308], [-1.167, 0.889, -10.299], [-6.179, 0.353, -9.862], [-4.907, 3.939, -9.869], [0.003, 3.221, -7.824], [-6.302, 1.211, -7.831], [-2.521, 3.233, -7.823], [-1.255, 4.767, -7.823], [-5.049, 3.244, -7.818], [-3.782, 1.215, -7.822], [-2.512, 6.797, -7.828], [-1.257, 1.201, -7.828], [-0.002, 6.799, -7.82], [1.259, 4.77, -7.824], [-3.78, 4.773, -7.829], [-5.037, 6.797, -7.821], [-2.523, 2.649, -6.896], [-1.26, 5.356, -6.899], [-3.782, 1.796, -6.894], [-0.001, 6.208, -6.898], [-0.006, 2.646, -6.891], [-2.518, 6.206, -6.899], [-1.265, 1.795, -6.898], [-5.041, 2.642, -6.885], [-6.3, 1.798, -6.889], [-3.776, 5.357, -6.896], [1.257, 5.356, -6.892], [-5.035, 6.205, -6.895], [-2.522, 3.562, -5.665], [-1.264, 4.444, -5.668], [-1.262, 0.88, -5.666], [-5.037, 3.564, -5.665], [-5.04, -0.003, -5.669], [-3.782, 0.881, -5.664], [-0.003, -0.003, -5.668], [-2.523, -0.0, -5.668], [-0.005, 3.562, -5.665], [-6.299, 0.882, -5.665], [-3.78, 4.446, -5.665], [1.255, 4.443, -5.665], [-2.523, 2.669, -4.403], [-5.035, 2.669, -4.404], [-5.041, 6.231, -4.405], [-1.262, 1.778, -4.408], [-0.006, 6.228, -4.406], [-0.003, 2.672, -4.405], [-1.266, 5.336, -4.408], [-3.782, 5.338, -4.404], [-2.523, 6.231, -4.403], [1.254, 5.336, -4.406], [-3.778, 1.773, -4.406], [-6.296, 1.777, -4.405], [-2.518, 0.0, -3.147], [-1.259, 4.451, -3.147], [-2.518, 3.561, -3.147], [-3.777, 0.89, -3.147], [-7.553, 0.0, -3.147], [1.259, 4.451, -3.147], [0.0, 3.561, -3.147], [-1.259, 0.89, -3.147], [-5.036, 0.0, -3.147], [-3.777, 4.451, -3.147], [-5.036, 3.561, -3.147], [-6.294, 0.89, -3.147], [-1.259, 1.78, -1.888], [0.0, 6.231, -1.888], [-1.259, 5.341, -1.888], [-2.518, 2.67, -1.888], [-6.294, 1.78, -1.888], [-5.036, 6.231, -1.888], [1.259, 5.341, -1.888], [0.0, 2.67, -1.888], [-3.777, 1.78, -1.888], [-2.518, 6.231, -1.888], [-3.777, 5.341, -1.888], [-5.036, 2.67, -1.888], [0.0, 3.561, -0.629], [-1.259, 0.89, -0.629], [-2.518, 0.0, -0.629], [-1.259, 4.451, -0.629], [-5.036, 3.561, -0.629], [-6.294, 0.89, -0.629], [0.0, 0.0, -0.629], [1.259, 4.451, -0.629], [-2.518, 3.561, -0.629], [-3.777, 0.89, -0.629], [-5.036, 0.0, -0.629], [-3.777, 4.451, -0.629], [1.259, 5.341, 0.629], [0.0, 2.67, 0.629], [-1.259, 1.78, 0.629], [0.0, 6.231, 0.629], [-3.777, 5.341, 0.629], [-5.036, 2.67, 0.629], [-6.294, 1.78, 0.629], [-5.036, 6.231, 0.629], [-1.259, 5.341, 0.629], [-2.518, 2.67, 0.629], [-3.777, 1.78, 0.629], [-2.518, 6.231, 0.629], [-7.553, 0.0, 1.888], [1.259, 4.451, 1.888], [0.0, 3.561, 1.888], [-1.259, 0.89, 1.888], [-5.036, 0.0, 1.888], [-3.777, 4.451, 1.888], [-5.036, 3.561, 1.888], [-6.294, 0.89, 1.888], [-2.518, 0.0, 1.888], [-1.259, 4.451, 1.888], [-2.518, 3.561, 1.888], [-3.777, 0.89, 1.888], [-6.294, 1.78, 3.147], [-5.036, 6.231, 3.147], [1.259, 5.341, 3.147], [0.0, 2.67, 3.147], [-3.777, 1.78, 3.147], [-2.518, 6.231, 3.147], [-3.777, 5.341, 3.147], [-5.036, 2.67, 3.147], [-1.259, 1.78, 3.147], [0.0, 6.231, 3.147], [-1.259, 5.341, 3.147], [-2.518, 2.67, 3.147], [-0.002, 3.561, 4.403], [-2.518, 0.001, 4.403], [-2.514, 3.562, 4.402], [-7.553, 0.003, 4.401], [-5.04, -0.0, 4.404], [-1.257, 4.453, 4.403], [-1.259, 0.891, 4.404], [-3.78, 0.889, 4.406], [1.258, 4.449, 4.405], [-6.295, 0.892, 4.402], [-3.773, 4.452, 4.404], [-5.032, 3.562, 4.405], [-0.001, 2.67, 5.659], [-1.26, 5.341, 5.661], [1.262, 5.346, 5.659], [-2.515, 6.232, 5.661], [-0.002, 6.231, 5.662], [-5.032, 6.235, 5.658], [-2.516, 2.673, 5.66], [-3.775, 1.784, 5.662], [-3.774, 5.345, 5.66], [-5.038, 2.669, 5.663], [-6.297, 1.78, 5.659], [-1.259, 1.781, 5.66], [1.257, 4.455, 6.918], [-1.261, 4.453, 6.919], [-5.037, 3.564, 6.918], [-2.516, 0.003, 6.919], [-0.002, 3.564, 6.916], [-2.516, 7.126, 6.915], [-2.52, 3.564, 6.917], [-3.778, 4.455, 6.917], [-3.775, 0.894, 6.923], [-6.292, 0.894, 6.919], [-1.256, 0.891, 6.918], [-5.031, 7.123, 6.917], [-1.261, 5.349, 8.175], [-2.52, 6.231, 8.174], [-0.002, 6.232, 8.179], [1.257, 5.349, 8.177], [-5.036, 2.67, 8.178], [-6.296, 1.787, 8.177], [-2.518, 2.67, 8.177], [-3.777, 5.348, 8.174], [-1.259, 1.785, 8.178], [-0.001, 2.672, 8.178], [-3.777, 1.784, 8.186], [-5.036, 6.231, 8.178], [-5.037, 3.588, 9.401], [-7.555, 0.029, 9.398], [1.256, 4.436, 9.404], [-5.038, 0.019, 9.405], [-1.258, 4.44, 9.404], [-6.295, 0.872, 9.402], [-0.002, 3.586, 9.404], [-3.777, 4.436, 9.4], [-2.52, 0.023, 9.41], [-2.517, 3.584, 9.405], [-3.78, 0.872, 9.416], [-1.261, 0.875, 9.41], [1.26, 5.03, 10.326], [-1.256, 5.033, 10.325], [-3.781, 1.468, 10.34], [-5.038, 2.995, 10.332], [-0.005, 6.555, 10.333], [-2.524, 6.548, 10.333], [-6.296, 1.458, 10.332], [-2.515, 2.992, 10.328], [-1.264, 1.468, 10.331], [0.008, 2.994, 10.333], [-5.026, 6.544, 10.334], [-3.779, 5.015, 10.331], [-6.234, 2.936, 12.449], [-5.036, 6.402, 12.463], [-2.454, 5.995, 12.873], [-3.706, 2.362, 12.882], [-0.992, 1.648, 13.418], [0.204, 5.206, 13.437], [-5.868, 0.956, 13.932], [-4.603, 4.486, 13.945], [-2.023, 3.828, 14.507], [-3.256, 0.273, 14.54], [1.866, 6.713, 15.002], [0.606, 3.156, 15.004], [-3.003, 6.036, 15.551], [-4.264, 2.469, 15.563], [-1.564, 1.798, 16.043], [-0.316, 5.353, 16.048], [-6.485, 1.084, 16.626], [-5.223, 4.646, 16.627], [-3.848, 0.4, 17.184], [-2.579, 3.967, 17.172], [1.33, 6.871, 17.658], [0.075, 3.309, 17.663], [-4.806, 2.603, 18.229], [-3.544, 6.165, 18.227], [-2.137, 1.898, 18.796], [-0.876, 5.457, 18.801], [-7.033, 1.245, 19.286], [-5.773, 4.808, 19.282], [-4.39, 0.561, 19.837], [-3.132, 4.122, 19.831], [-0.486, 3.414, 20.412], [0.776, 6.977, 20.409]]}, "structure_relaxed_in_r2scan": {"lattice_angstrom": [[2.518, 7.121, 0.0], [-7.553, 0.0, 0.0], [2.768, 1.91, 33.818]], "species": ["Pd", "Pd", "Pd", "Pd", "Pd", "Pd", "V", "V", "Pd", "Pd", "Pd", "Pd", "Pd", "Pd", "H", "H", "H", "H", "H", "H", "H", "H", "H", "H", "H", "H", "C", "C", "C", "C", "C", "C", "C", "C", "C", "C", "C", "C", "C", "C", "C", "C", "C", "C", "C", "C", "C", "C", "C", "C", "C", "C", "C", "C", "C", "C", "C", "C", "C", "C", "C", "C", "C", "C", "C", "C", "C", "C", "C", "C", "C", "C", "C", "C", "C", "C", "C", "C", "C", "C", "C", "C", "C", "C", "C", "C", "C", "C", "C", "C", "C", "C", "C", "C", "C", "C", "C", "C", "C", "C", "C", "C", "C", "C", "C", "C", "C", "C", "C", "C", "C", "C", "C", "C", "C", "C", "C", "C", "C", "C", "C", "C", "C", "C", "C", "C", "C", "C", "C", "C", "C", "C", "C", "C", "C", "C", "C", "C", "C", "C", "C", "C", "C", "C", "C", "C", "C", "C", "C", "C", "C", "C", "C", "C", "C", "C", "C", "C", "C", "C", "C", "C", "C", "C", "C", "C", "C", "C", "C", "C", "C", "C", "C", "C", "C", "C", "C", "C", "C", "C", "C", "C", "C", "C", "C", "C", "C", "C", "C", "C", "C", "C", "C", "C", "H", "H", "H", "H", "H", "H", "H", "H", "H", "H", "H", "H", "Pd", "Pd", "Pd", "Pd", "Pd", "Pd", "V", "V", "Pd", "Pd", "Pd", "Pd", "Pd", "Pd", "V", "V", "Pd", "Pd", "Pd", "Pd", "Pd", "Pd", "V", "V", "Pd", "Pd", "Pd", "Pd", "Pd", "Pd", "V", "V"], "cartesian_positions_angstrom": [[0.681, 4.345, -12.943], [-0.578, 0.786, -12.944], [-5.464, 0.11, -12.387], [-4.21, 3.663, -12.388], [-0.357, 6.534, -11.919], [-1.618, 2.976, -11.922], [2.233, 5.877, -11.387], [-6.575, 2.319, -11.381], [-2.584, 5.174, -10.813], [-3.83, 1.614, -10.809], [0.076, 4.376, -10.28], [-1.172, 0.818, -10.282], [-6.145, 0.407, -9.851], [-4.899, 3.957, -9.857], [0.013, 3.244, -7.824], [-6.29, 1.226, -7.828], [-2.503, 3.238, -7.824], [-1.247, 4.77, -7.822], [-5.039, 3.239, -7.821], [-3.77, 1.218, -7.82], [-2.505, 6.798, -7.824], [-1.244, 1.218, -7.828], [0.014, 6.795, -7.826], [1.269, 4.78, -7.828], [-3.768, 4.774, -7.825], [-5.03, 6.796, -7.823], [-2.507, 2.657, -6.899], [-1.247, 5.361, -6.898], [-3.765, 1.806, -6.896], [0.01, 6.214, -6.899], [0.008, 2.659, -6.896], [-2.509, 6.207, -6.897], [-1.248, 1.804, -6.896], [-5.029, 2.648, -6.887], [-6.29, 1.809, -6.888], [-3.769, 5.361, -6.894], [1.267, 5.362, -6.894], [-5.027, 6.21, -6.894], [-2.513, 3.565, -5.668], [-1.255, 4.446, -5.671], [-1.252, 0.889, -5.667], [-5.031, 3.564, -5.665], [-5.028, 0.006, -5.674], [-3.771, 0.891, -5.668], [0.005, 0.007, -5.672], [-2.512, 0.008, -5.673], [0.003, 3.566, -5.665], [-6.289, 0.888, -5.667], [-3.773, 4.444, -5.671], [1.263, 4.443, -5.672], [-2.516, 2.671, -4.407], [-5.035, 2.671, -4.404], [-5.029, 6.235, -4.409], [-1.258, 1.781, -4.404], [0.006, 6.236, -4.41], [0.0, 2.671, -4.406], [-1.251, 5.339, -4.408], [-3.771, 5.339, -4.408], [-2.511, 6.233, -4.408], [1.266, 5.34, -4.411], [-3.777, 1.782, -4.404], [-6.292, 1.782, -4.404], [-2.518, 0.0, -3.147], [-1.259, 4.451, -3.147], [-2.518, 3.561, -3.147], [-3.777, 0.89, -3.147], [-7.553, 0.0, -3.147], [1.259, 4.451, -3.147], [0.0, 3.561, -3.147], [-1.259, 0.89, -3.147], [-5.036, 0.0, -3.147], [-3.777, 4.451, -3.147], [-5.036, 3.561, -3.147], [-6.294, 0.89, -3.147], [-1.259, 1.78, -1.888], [0.0, 6.231, -1.888], [-1.259, 5.341, -1.888], [-2.518, 2.67, -1.888], [-6.294, 1.78, -1.888], [-5.036, 6.231, -1.888], [1.259, 5.341, -1.888], [0.0, 2.67, -1.888], [-3.777, 1.78, -1.888], [-2.518, 6.231, -1.888], [-3.777, 5.341, -1.888], [-5.036, 2.67, -1.888], [0.0, 3.561, -0.629], [-1.259, 0.89, -0.629], [-2.518, 0.0, -0.629], [-1.259, 4.451, -0.629], [-5.036, 3.561, -0.629], [-6.294, 0.89, -0.629], [0.0, 0.0, -0.629], [1.259, 4.451, -0.629], [-2.518, 3.561, -0.629], [-3.777, 0.89, -0.629], [-5.036, 0.0, -0.629], [-3.777, 4.451, -0.629], [1.259, 5.341, 0.629], [0.0, 2.67, 0.629], [-1.259, 1.78, 0.629], [0.0, 6.231, 0.629], [-3.777, 5.341, 0.629], [-5.036, 2.67, 0.629], [-6.294, 1.78, 0.629], [-5.036, 6.231, 0.629], [-1.259, 5.341, 0.629], [-2.518, 2.67, 0.629], [-3.777, 1.78, 0.629], [-2.518, 6.231, 0.629], [-7.553, 0.0, 1.888], [1.259, 4.451, 1.888], [0.0, 3.561, 1.888], [-1.259, 0.89, 1.888], [-5.036, 0.0, 1.888], [-3.777, 4.451, 1.888], [-5.036, 3.561, 1.888], [-6.294, 0.89, 1.888], [-2.518, 0.0, 1.888], [-1.259, 4.451, 1.888], [-2.518, 3.561, 1.888], [-3.777, 0.89, 1.888], [-6.294, 1.78, 3.147], [-5.036, 6.231, 3.147], [1.259, 5.341, 3.147], [0.0, 2.67, 3.147], [-3.777, 1.78, 3.147], [-2.518, 6.231, 3.147], [-3.777, 5.341, 3.147], [-5.036, 2.67, 3.147], [-1.259, 1.78, 3.147], [0.0, 6.231, 3.147], [-1.259, 5.341, 3.147], [-2.518, 2.67, 3.147], [-0.004, 3.561, 4.408], [-2.515, 0.002, 4.406], [-2.521, 3.563, 4.406], [-7.55, 0.003, 4.407], [-5.033, 0.002, 4.405], [-1.262, 4.449, 4.404], [-1.256, 0.89, 4.406], [-3.774, 0.89, 4.407], [1.254, 4.448, 4.405], [-6.291, 0.89, 4.406], [-3.78, 4.45, 4.406], [-5.039, 3.563, 4.409], [0.001, 2.672, 5.667], [-1.26, 5.342, 5.662], [1.259, 5.342, 5.662], [-2.518, 6.234, 5.663], [-0.0, 6.231, 5.664], [-5.036, 6.232, 5.664], [-2.517, 2.671, 5.665], [-3.777, 1.782, 5.667], [-3.776, 5.345, 5.662], [-5.036, 2.67, 5.667], [-6.295, 1.782, 5.664], [-1.256, 1.78, 5.666], [1.264, 4.454, 6.922], [-1.258, 4.456, 6.923], [-5.03, 3.564, 6.922], [-2.522, -0.001, 6.924], [0.002, 3.565, 6.923], [-2.521, 7.12, 6.925], [-2.514, 3.562, 6.926], [-3.772, 4.456, 6.921], [-3.78, 0.89, 6.926], [-6.299, 0.887, 6.918], [-1.264, 0.889, 6.924], [-5.041, 7.12, 6.924], [-1.26, 5.347, 8.186], [-2.517, 6.227, 8.19], [-0.002, 6.228, 8.188], [1.258, 5.35, 8.183], [-5.034, 2.668, 8.184], [-6.294, 1.785, 8.178], [-2.517, 2.667, 8.188], [-3.775, 5.346, 8.183], [-1.258, 1.783, 8.187], [-0.001, 2.669, 8.187], [-3.775, 1.784, 8.189], [-5.033, 6.227, 8.187], [-5.035, 3.586, 9.409], [-7.55, 0.03, 9.404], [1.258, 4.434, 9.408], [-5.035, 0.025, 9.416], [-1.26, 4.433, 9.414], [-6.291, 0.875, 9.41], [-0.0, 3.585, 9.412], [-3.777, 4.435, 9.411], [-2.516, 0.017, 9.42], [-2.521, 3.581, 9.417], [-3.773, 0.872, 9.418], [-1.259, 0.871, 9.418], [1.261, 5.021, 10.334], [-1.26, 5.024, 10.337], [-3.776, 1.459, 10.345], [-5.034, 3.0, 10.345], [0.003, 6.555, 10.345], [-2.521, 6.564, 10.351], [-6.288, 1.458, 10.34], [-2.525, 2.994, 10.343], [-1.258, 1.465, 10.337], [0.001, 3.004, 10.346], [-5.026, 6.555, 10.342], [-3.777, 5.014, 10.341], [-6.255, 2.824, 12.433], [-5.01, 6.337, 12.442], [-2.416, 5.983, 12.861], [-3.688, 2.365, 12.864], [-1.004, 1.596, 13.391], [0.22, 5.165, 13.391], [-5.819, 0.916, 13.962], [-4.563, 4.454, 13.97], [-1.994, 3.798, 14.49], [-3.229, 0.245, 14.52], [1.869, 6.664, 14.971], [0.603, 3.118, 14.974], [-3.014, 5.995, 15.523], [-4.281, 2.432, 15.534], [-1.575, 1.748, 16.018], [-0.321, 5.306, 16.018], [-6.497, 1.043, 16.601], [-5.229, 4.605, 16.609], [-3.858, 0.365, 17.16], [-2.584, 3.927, 17.149], [1.308, 6.831, 17.622], [0.057, 3.271, 17.629], [-4.822, 2.563, 18.204], [-3.559, 6.126, 18.2], [-2.139, 1.859, 18.778], [-0.879, 5.419, 18.78], [-7.048, 1.201, 19.249], [-5.789, 4.767, 19.25], [-4.405, 0.524, 19.803], [-3.149, 4.085, 19.794], [-0.505, 3.382, 20.386], [0.753, 6.944, 20.386]]}}, {"contact_face": "(103)", "contact_strains_percent": [5.6, -4.4], "area_angstrom2": 53.8, "formula": "C180H24Pd36V10", "electron_barrier_eV": 4.85, "hole_barrier_eV": 0.45, "interface_energy_J_per_m2": 0.74, "k_mesh": [4, 4, 1], "largest_force_eV_per_angstrom": 0.295, "relaxation_settled": true, "thickest_mixed_layer_angstrom": 0.0, "contact_atoms": 46, "contact_atoms_over_3.6_angstrom_from_the_semiconductors": 38, "structure_from_the_learned_potential": {"lattice_angstrom": [[2.518, 7.121, 0.0], [-7.553, 0.0, 0.0], [-3.08, -2.906, 35.17]], "species": ["Pd", "Pd", "Pd", "Pd", "Pd", "Pd", "V", "V", "Pd", "Pd", "Pd", "Pd", "Pd", "Pd", "H", "H", "H", "H", "H", "H", "H", "H", "H", "H", "H", "H", "C", "C", "C", "C", "C", "C", "C", "C", "C", "C", "C", "C", "C", "C", "C", "C", "C", "C", "C", "C", "C", "C", "C", "C", "C", "C", "C", "C", "C", "C", "C", "C", "C", "C", "C", "C", "C", "C", "C", "C", "C", "C", "C", "C", "C", "C", "C", "C", "C", "C", "C", "C", "C", "C", "C", "C", "C", "C", "C", "C", "C", "C", "C", "C", "C", "C", "C", "C", "C", "C", "C", "C", "C", "C", "C", "C", "C", "C", "C", "C", "C", "C", "C", "C", "C", "C", "C", "C", "C", "C", "C", "C", "C", "C", "C", "C", "C", "C", "C", "C", "C", "C", "C", "C", "C", "C", "C", "C", "C", "C", "C", "C", "C", "C", "C", "C", "C", "C", "C", "C", "C", "C", "C", "C", "C", "C", "C", "C", "C", "C", "C", "C", "C", "C", "C", "C", "C", "C", "C", "C", "C", "C", "C", "C", "C", "C", "C", "C", "C", "C", "C", "C", "C", "C", "C", "C", "C", "C", "C", "C", "C", "C", "C", "C", "C", "C", "C", "C", "C", "C", "C", "C", "C", "C", "C", "C", "C", "C", "C", "C", "H", "H", "H", "H", "H", "H", "H", "H", "H", "H", "H", "H", "Pd", "Pd", "Pd", "Pd", "Pd", "Pd", "V", "V", "Pd", "Pd", "Pd", "Pd", "Pd", "Pd", "V", "V", "Pd", "Pd", "Pd", "Pd", "Pd", "Pd", "V", "V", "Pd", "Pd", "Pd", "Pd", "Pd", "Pd", "V", "V"], "cartesian_positions_angstrom": [[-2.912, 4.902, -14.288], [0.865, 4.895, -14.288], [-5.18, 0.541, -13.732], [-1.398, 0.536, -13.734], [-1.17, 3.228, -13.258], [-4.942, 3.226, -13.248], [-4.704, 5.896, -12.671], [-0.92, 5.906, -12.657], [-6.996, 1.575, -12.156], [-3.208, 1.568, -12.152], [-3.026, 4.35, -11.611], [0.747, 4.344, -11.607], [-2.658, 6.924, -11.196], [1.134, 6.911, -11.188], [-2.51, 6.536, -9.074], [-3.773, 5.014, -9.076], [-5.036, 6.55, -9.076], [-1.252, 5.02, -9.076], [-6.298, 1.468, -9.07], [1.256, 5.017, -9.079], [-2.515, 2.984, -9.076], [-5.033, 2.986, -9.076], [0.006, 6.549, -9.078], [-1.255, 1.472, -9.073], [0.008, 2.988, -9.074], [-3.766, 1.462, -9.069], [-3.774, 4.425, -8.149], [-2.513, 3.576, -8.153], [-6.297, 0.873, -8.15], [1.259, 4.428, -8.15], [-1.256, 4.433, -8.152], [-0.003, 0.02, -8.148], [-5.035, 3.577, -8.153], [0.0, 3.578, -8.151], [-5.035, 0.026, -8.142], [-3.772, 0.869, -8.149], [-2.512, 0.021, -8.148], [-1.257, 0.879, -8.15], [-3.778, 5.343, -6.925], [1.259, 5.345, -6.925], [-2.518, 6.224, -6.924], [-0.0, 6.226, -6.924], [-5.035, 6.226, -6.923], [-1.258, 5.343, -6.924], [-5.033, 2.667, -6.922], [-2.519, 2.665, -6.922], [-6.29, 1.781, -6.918], [0.006, 2.666, -6.922], [-1.257, 1.788, -6.92], [-3.777, 1.783, -6.921], [-2.517, 7.117, -5.663], [-3.777, 4.452, -5.665], [-5.037, 3.56, -5.664], [-2.518, 3.56, -5.665], [-1.258, 4.451, -5.664], [-6.294, 0.889, -5.66], [1.258, 4.454, -5.665], [-2.518, -0.003, -5.665], [-3.777, 0.89, -5.665], [-1.26, 0.892, -5.662], [0.001, 3.558, -5.664], [-0.002, -0.002, -5.664], [-5.035, 2.669, -4.406], [-1.257, 5.34, -4.406], [1.26, 5.342, -4.406], [0.0, 6.231, -4.406], [-3.775, 5.341, -4.406], [-3.778, 1.779, -4.407], [-2.52, 2.67, -4.406], [-2.516, 6.229, -4.405], [-6.294, 1.781, -4.405], [-1.261, 1.782, -4.404], [-0.001, 2.669, -4.406], [-5.034, 6.23, -4.406], [-2.518, 0.0, -3.147], [-1.259, 4.451, -3.147], [-2.518, 3.561, -3.147], [-3.777, 0.89, -3.147], [-7.553, 0.0, -3.147], [1.259, 4.451, -3.147], [0.0, 3.561, -3.147], [-1.259, 0.89, -3.147], [-5.036, 0.0, -3.147], [-3.777, 4.451, -3.147], [-5.036, 3.561, -3.147], [-6.294, 0.89, -3.147], [-1.259, 1.78, -1.888], [0.0, 6.231, -1.888], [-1.259, 5.341, -1.888], [-2.518, 2.67, -1.888], [-6.294, 1.78, -1.888], [-5.036, 6.231, -1.888], [1.259, 5.341, -1.888], [0.0, 2.67, -1.888], [-3.777, 1.78, -1.888], [-2.518, 6.231, -1.888], [-3.777, 5.341, -1.888], [-5.036, 2.67, -1.888], [0.0, 3.561, -0.629], [-1.259, 0.89, -0.629], [-2.518, 0.0, -0.629], [-1.259, 4.451, -0.629], [-5.036, 3.561, -0.629], [-6.294, 0.89, -0.629], [0.0, 0.0, -0.629], [1.259, 4.451, -0.629], [-2.518, 3.561, -0.629], [-3.777, 0.89, -0.629], [-5.036, 0.0, -0.629], [-3.777, 4.451, -0.629], [1.259, 5.341, 0.629], [0.0, 2.67, 0.629], [-1.259, 1.78, 0.629], [0.0, 6.231, 0.629], [-3.777, 5.341, 0.629], [-5.036, 2.67, 0.629], [-6.294, 1.78, 0.629], [-5.036, 6.231, 0.629], [-1.259, 5.341, 0.629], [-2.518, 2.67, 0.629], [-3.777, 1.78, 0.629], [-2.518, 6.231, 0.629], [-7.553, 0.0, 1.888], [1.259, 4.451, 1.888], [0.0, 3.561, 1.888], [-1.259, 0.89, 1.888], [-5.036, 0.0, 1.888], [-3.777, 4.451, 1.888], [-5.036, 3.561, 1.888], [-6.294, 0.89, 1.888], [-2.518, 0.0, 1.888], [-1.259, 4.451, 1.888], [-2.518, 3.561, 1.888], [-3.777, 0.89, 1.888], [-6.294, 1.78, 3.147], [-5.036, 6.231, 3.147], [1.259, 5.341, 3.147], [0.0, 2.67, 3.147], [-3.777, 1.78, 3.147], [-2.518, 6.231, 3.147], [-3.777, 5.341, 3.147], [-5.036, 2.67, 3.147], [-1.259, 1.78, 3.147], [0.0, 6.231, 3.147], [-1.259, 5.341, 3.147], [-2.518, 2.67, 3.147], [-2.514, 3.562, 4.406], [-3.775, 4.448, 4.404], [0.001, 0.001, 4.406], [1.263, 4.449, 4.405], [-6.294, 0.889, 4.403], [-1.255, 4.451, 4.406], [-2.517, 0.001, 4.404], [-3.779, 0.886, 4.404], [-5.037, -0.001, 4.404], [-5.033, 3.558, 4.406], [-1.258, 0.888, 4.402], [0.003, 3.562, 4.404], [-2.515, 2.67, 5.662], [0.002, 6.233, 5.662], [-1.258, 5.341, 5.664], [1.261, 5.34, 5.661], [-3.775, 5.336, 5.663], [-2.518, 6.231, 5.66], [-5.032, 2.668, 5.664], [-5.032, 6.23, 5.662], [-3.772, 1.778, 5.659], [-6.293, 1.777, 5.661], [-1.256, 1.779, 5.659], [0.003, 2.671, 5.661], [0.003, 7.12, 6.92], [-2.516, 3.559, 6.919], [-1.258, 4.45, 6.92], [2.522, 7.124, 6.917], [-6.289, 0.894, 6.922], [-2.514, 7.122, 6.917], [-5.036, 3.559, 6.92], [-1.256, 0.893, 6.919], [-3.775, 4.447, 6.92], [1.26, 4.453, 6.921], [-3.773, 0.893, 6.92], [0.002, 3.56, 6.92], [0.002, 6.227, 8.178], [-2.522, 6.23, 8.177], [-5.034, 6.229, 8.174], [-1.26, 5.349, 8.176], [-1.254, 1.785, 8.181], [-2.513, 2.669, 8.18], [1.261, 5.345, 8.179], [0.003, 2.671, 8.182], [-3.772, 1.786, 8.18], [-6.293, 1.786, 8.183], [-3.778, 5.342, 8.18], [-5.032, 2.668, 8.183], [-1.258, 0.867, 9.403], [-6.293, 0.865, 9.401], [-3.778, 0.875, 9.406], [0.001, 0.019, 9.404], [-2.515, 3.584, 9.407], [-5.033, 0.019, 9.408], [-1.256, 4.432, 9.401], [-2.52, 0.022, 9.4], [1.263, 4.429, 9.407], [-3.775, 4.433, 9.409], [-5.033, 3.579, 9.411], [0.002, 3.579, 9.413], [-5.03, 6.546, 10.325], [1.266, 5.02, 10.33], [-3.777, 1.468, 10.332], [-2.513, 6.536, 10.322], [0.003, 6.555, 10.324], [-2.507, 2.992, 10.334], [-1.263, 5.024, 10.322], [-1.25, 1.467, 10.33], [-6.292, 1.478, 10.332], [-0.0, 2.99, 10.335], [-3.77, 5.032, 10.327], [-5.041, 2.99, 10.338], [-2.288, 1.097, 12.443], [-6.203, 1.091, 12.442], [-5.683, 3.651, 12.858], [-2.054, 3.675, 12.86], [-1.789, 6.474, 13.398], [1.975, 6.406, 13.417], [-0.321, 2.129, 13.917], [-4.067, 2.093, 13.914], [-0.078, 4.758, 14.465], [-3.828, 4.808, 14.54], [-6.132, 0.366, 14.978], [-2.349, 0.338, 14.988], [-5.869, 3.116, 15.534], [-2.102, 3.108, 15.543], [-1.829, 5.882, 16.025], [1.927, 5.867, 16.034], [-4.146, 1.478, 16.603], [-0.367, 1.485, 16.61], [-3.911, 4.19, 17.169], [-0.129, 4.209, 17.143], [0.138, 6.926, 17.651], [-3.642, 6.915, 17.636], [-2.156, 2.551, 18.214], [-5.926, 2.558, 18.207], [-1.929, 5.308, 18.777], [-5.708, 5.306, 18.78], [-4.185, 0.912, 19.259], [-0.399, 0.908, 19.264], [-0.168, 3.624, 19.808], [-3.942, 3.627, 19.824], [0.054, 6.359, 20.391], [-3.724, 6.355, 20.392]]}, "structure_relaxed_in_r2scan": {"lattice_angstrom": [[2.518, 7.121, 0.0], [-7.553, 0.0, 0.0], [-3.079, -2.917, 35.16]], "species": ["Pd", "Pd", "Pd", "Pd", "Pd", "Pd", "V", "V", "Pd", "Pd", "Pd", "Pd", "Pd", "Pd", "H", "H", "H", "H", "H", "H", "H", "H", "H", "H", "H", "H", "C", "C", "C", "C", "C", "C", "C", "C", "C", "C", "C", "C", "C", "C", "C", "C", "C", "C", "C", "C", "C", "C", "C", "C", "C", "C", "C", "C", "C", "C", "C", "C", "C", "C", "C", "C", "C", "C", "C", "C", "C", "C", "C", "C", "C", "C", "C", "C", "C", "C", "C", "C", "C", "C", "C", "C", "C", "C", "C", "C", "C", "C", "C", "C", "C", "C", "C", "C", "C", "C", "C", "C", "C", "C", "C", "C", "C", "C", "C", "C", "C", "C", "C", "C", "C", "C", "C", "C", "C", "C", "C", "C", "C", "C", "C", "C", "C", "C", "C", "C", "C", "C", "C", "C", "C", "C", "C", "C", "C", "C", "C", "C", "C", "C", "C", "C", "C", "C", "C", "C", "C", "C", "C", "C", "C", "C", "C", "C", "C", "C", "C", "C", "C", "C", "C", "C", "C", "C", "C", "C", "C", "C", "C", "C", "C", "C", "C", "C", "C", "C", "C", "C", "C", "C", "C", "C", "C", "C", "C", "C", "C", "C", "C", "C", "C", "C", "C", "C", "C", "C", "C", "C", "C", "C", "C", "C", "C", "C", "C", "C", "H", "H", "H", "H", "H", "H", "H", "H", "H", "H", "H", "H", "Pd", "Pd", "Pd", "Pd", "Pd", "Pd", "V", "V", "Pd", "Pd", "Pd", "Pd", "Pd", "Pd", "V", "V", "Pd", "Pd", "Pd", "Pd", "Pd", "Pd", "V", "V", "Pd", "Pd", "Pd", "Pd", "Pd", "Pd", "V", "V"], "cartesian_positions_angstrom": [[-2.913, 4.91, -14.286], [0.863, 4.902, -14.288], [-5.192, 0.53, -13.729], [-1.4, 0.53, -13.731], [-1.19, 3.199, -13.267], [-4.963, 3.198, -13.26], [-4.726, 5.854, -12.708], [-0.939, 5.869, -12.699], [-7.002, 1.558, -12.142], [-3.218, 1.55, -12.147], [-3.061, 4.326, -11.625], [0.709, 4.319, -11.626], [-2.637, 6.896, -11.203], [1.146, 6.882, -11.2], [-2.518, 6.533, -9.083], [-3.776, 5.017, -9.086], [-5.036, 6.549, -9.088], [-1.252, 5.019, -9.088], [-6.304, 1.462, -9.083], [1.251, 5.018, -9.088], [-2.516, 2.985, -9.084], [-5.041, 2.992, -9.09], [-0.004, 6.547, -9.087], [-1.261, 1.464, -9.079], [-0.005, 2.989, -9.086], [-3.778, 1.462, -9.08], [-3.777, 4.43, -8.16], [-2.517, 3.575, -8.162], [-6.3, 0.87, -8.162], [1.257, 4.43, -8.16], [-1.259, 4.433, -8.164], [-0.005, 0.014, -8.157], [-5.037, 3.576, -8.166], [-0.002, 3.578, -8.163], [-5.036, 0.025, -8.156], [-3.775, 0.872, -8.159], [-2.518, 0.017, -8.158], [-1.261, 0.873, -8.156], [-3.776, 5.342, -6.933], [1.26, 5.342, -6.933], [-2.517, 6.225, -6.934], [0.002, 6.226, -6.932], [-5.034, 6.223, -6.928], [-1.257, 5.342, -6.932], [-5.038, 2.668, -6.933], [-2.522, 2.666, -6.929], [-6.295, 1.78, -6.928], [0.001, 2.668, -6.931], [-1.26, 1.785, -6.927], [-3.78, 1.782, -6.927], [-2.516, 7.121, -5.668], [-3.774, 4.452, -5.668], [-5.034, 3.561, -5.67], [-2.517, 3.56, -5.668], [-1.257, 4.45, -5.666], [-6.294, 0.888, -5.666], [1.261, 4.452, -5.667], [-2.518, -0.002, -5.668], [-3.776, 0.89, -5.666], [-1.257, 0.89, -5.665], [0.004, 3.56, -5.668], [0.002, -0.003, -5.667], [-5.033, 2.671, -4.409], [-1.259, 5.341, -4.408], [1.258, 5.339, -4.407], [0.001, 6.232, -4.408], [-3.78, 5.34, -4.408], [-3.772, 1.779, -4.407], [-2.514, 2.673, -4.408], [-2.52, 6.231, -4.408], [-6.294, 1.78, -4.408], [-1.258, 1.779, -4.406], [0.0, 2.672, -4.407], [-5.039, 6.232, -4.407], [-2.518, 0.0, -3.147], [-1.259, 4.451, -3.147], [-2.518, 3.561, -3.147], [-3.777, 0.89, -3.147], [-7.553, 0.0, -3.147], [1.259, 4.451, -3.147], [0.0, 3.561, -3.147], [-1.259, 0.89, -3.147], [-5.036, 0.0, -3.147], [-3.777, 4.451, -3.147], [-5.036, 3.561, -3.147], [-6.294, 0.89, -3.147], [-1.259, 1.78, -1.888], [0.0, 6.231, -1.888], [-1.259, 5.341, -1.888], [-2.518, 2.67, -1.888], [-6.294, 1.78, -1.888], [-5.036, 6.231, -1.888], [1.259, 5.341, -1.888], [0.0, 2.67, -1.888], [-3.777, 1.78, -1.888], [-2.518, 6.231, -1.888], [-3.777, 5.341, -1.888], [-5.036, 2.67, -1.888], [0.0, 3.561, -0.629], [-1.259, 0.89, -0.629], [-2.518, 0.0, -0.629], [-1.259, 4.451, -0.629], [-5.036, 3.561, -0.629], [-6.294, 0.89, -0.629], [0.0, 0.0, -0.629], [1.259, 4.451, -0.629], [-2.518, 3.561, -0.629], [-3.777, 0.89, -0.629], [-5.036, 0.0, -0.629], [-3.777, 4.451, -0.629], [1.259, 5.341, 0.629], [0.0, 2.67, 0.629], [-1.259, 1.78, 0.629], [0.0, 6.231, 0.629], [-3.777, 5.341, 0.629], [-5.036, 2.67, 0.629], [-6.294, 1.78, 0.629], [-5.036, 6.231, 0.629], [-1.259, 5.341, 0.629], [-2.518, 2.67, 0.629], [-3.777, 1.78, 0.629], [-2.518, 6.231, 0.629], [-7.553, 0.0, 1.888], [1.259, 4.451, 1.888], [0.0, 3.561, 1.888], [-1.259, 0.89, 1.888], [-5.036, 0.0, 1.888], [-3.777, 4.451, 1.888], [-5.036, 3.561, 1.888], [-6.294, 0.89, 1.888], [-2.518, 0.0, 1.888], [-1.259, 4.451, 1.888], [-2.518, 3.561, 1.888], [-3.777, 0.89, 1.888], [-6.294, 1.78, 3.147], [-5.036, 6.231, 3.147], [1.259, 5.341, 3.147], [0.0, 2.67, 3.147], [-3.777, 1.78, 3.147], [-2.518, 6.231, 3.147], [-3.777, 5.341, 3.147], [-5.036, 2.67, 3.147], [-1.259, 1.78, 3.147], [0.0, 6.231, 3.147], [-1.259, 5.341, 3.147], [-2.518, 2.67, 3.147], [-2.52, 3.559, 4.408], [-3.776, 4.453, 4.408], [0.0, 0.002, 4.402], [1.259, 4.449, 4.405], [-6.294, 0.89, 4.405], [-1.261, 4.448, 4.405], [-2.52, 0.002, 4.402], [-3.777, 0.89, 4.403], [-5.035, 0.002, 4.403], [-5.034, 3.56, 4.408], [-1.26, 0.886, 4.4], [-0.001, 3.559, 4.411], [-2.515, 2.667, 5.666], [-0.003, 6.229, 5.655], [-1.261, 5.339, 5.662], [1.255, 5.339, 5.664], [-3.781, 5.342, 5.668], [-2.52, 6.231, 5.661], [-5.034, 2.666, 5.665], [-5.04, 6.232, 5.658], [-3.773, 1.777, 5.664], [-6.294, 1.777, 5.667], [-1.26, 1.775, 5.657], [-0.002, 2.666, 5.67], [0.004, 7.117, 6.914], [-2.517, 3.563, 6.918], [-1.258, 4.449, 6.92], [2.515, 7.115, 6.923], [-6.299, 0.889, 6.927], [-2.521, 7.119, 6.921], [-5.035, 3.559, 6.923], [-1.257, 0.891, 6.918], [-3.777, 4.45, 6.924], [1.259, 4.448, 6.921], [-3.776, 0.886, 6.923], [-0.0, 3.561, 6.926], [0.0, 6.222, 8.176], [-2.515, 6.226, 8.182], [-5.038, 6.223, 8.185], [-1.259, 5.336, 8.186], [-1.258, 1.786, 8.18], [-2.515, 2.672, 8.183], [1.259, 5.337, 8.185], [0.001, 2.669, 8.188], [-3.772, 1.786, 8.182], [-6.292, 1.787, 8.193], [-3.776, 5.34, 8.187], [-5.031, 2.671, 8.19], [-1.257, 0.867, 9.404], [-6.292, 0.864, 9.412], [-3.77, 0.868, 9.406], [0.001, 0.015, 9.412], [-2.517, 3.582, 9.411], [-5.031, 0.019, 9.411], [-1.256, 4.427, 9.418], [-2.514, 0.011, 9.407], [1.259, 4.433, 9.42], [-3.777, 4.433, 9.421], [-5.036, 3.581, 9.42], [0.003, 3.577, 9.421], [-5.041, 6.546, 10.333], [1.257, 5.027, 10.34], [-3.768, 1.456, 10.334], [-2.511, 6.552, 10.334], [-0.001, 6.537, 10.326], [-2.508, 2.99, 10.337], [-1.25, 5.016, 10.341], [-1.256, 1.46, 10.333], [-6.296, 1.479, 10.338], [0.002, 2.996, 10.346], [-3.778, 5.01, 10.348], [-5.039, 2.996, 10.347], [-2.322, 1.115, 12.459], [-6.217, 1.114, 12.452], [-5.662, 3.669, 12.88], [-2.012, 3.689, 12.881], [-1.788, 6.489, 13.398], [1.98, 6.412, 13.403], [-0.308, 2.154, 13.966], [-4.051, 2.132, 13.957], [-0.065, 4.783, 14.485], [-3.807, 4.832, 14.55], [-6.134, 0.375, 14.975], [-2.336, 0.335, 14.995], [-5.868, 3.113, 15.538], [-2.105, 3.091, 15.547], [-1.842, 5.88, 16.026], [1.926, 5.868, 16.032], [-4.149, 1.468, 16.603], [-0.366, 1.484, 16.618], [-3.908, 4.178, 17.175], [-0.128, 4.208, 17.149], [0.137, 6.914, 17.647], [-3.647, 6.899, 17.623], [-2.158, 2.543, 18.212], [-5.93, 2.551, 18.206], [-1.928, 5.31, 18.78], [-5.704, 5.307, 18.784], [-4.192, 0.904, 19.25], [-0.399, 0.897, 19.258], [-0.168, 3.614, 19.796], [-3.942, 3.62, 19.817], [0.052, 6.342, 20.389], [-3.724, 6.339, 20.389]]}}], "notes_on_the_results": {"notes": ["at hole barriers under 0.59 eV the Fermi level is inside r²SCAN's own valence band, whose holes may hold the barrier up", "the search could add or remove atoms at the chemical potentials given, as if from a reservoir, and the interface energy includes what that gained; had the two crystals been their only source, with pure elements left over, the same cells would give 0.86 J/m², or less if those elements reacted in turn"]}, "run_times": ["structure search with the learned potential PET-MAD, 4 runs (238 to 271 atoms): 1,043 to 2,003 s each on 16 vCPUs (AMD EPYC, Intel Xeon).", "r²SCAN relaxation in our DFT code, 4 runs (238 to 271 atoms): 358 to 1,010 s each on 16 vCPUs (AMD EPYC, Intel Xeon).", "r²SCAN single point in our DFT code, 4 runs (238 to 271 atoms): 1,020 to 2,485 s each on 16 vCPUs (AMD EPYC, Intel Xeon)."]}